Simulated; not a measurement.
{"formula": "MgAg6Al3", "space_group": "P2_1/m", "property": "relaxed structure and formation energy", "method": {"name": "r²SCAN", "program": "dft", "known_error": "On alloys and other crystals with few anions or none in our tests, it missed measured formation enthalpies by 0.05 eV per atom and volumes by 1.5% on average. Its competing phases and elements may have used any of our builds. Put on one zero, their energies agreed within 0.13 meV per atom in nine of ten, but about one magnetic run in fifty ended in another state."}, "notes": ["A learned potential took the relaxation's first steps, and DFT finished it. No distortion of lower symmetry was looked for, except any that an order of spins or orbitals brings, so the crystal may be unstable against one.", "The hull is built from a list of measured and predicted phases of these elements, in the same method. Most of those were relaxed by a learned potential and then loosely by DFT, which in a few left the potential's cell as it was.", "In our tests the cohesive energies of 22 transition metals missed by 0.4 eV per atom on average, and a compound carries its elements' errors in proportion.", "The states at the Fermi level are averaged over about 0.1 eV.", "A label such as Ag1 counts that element's sites, in the structure's order.", "The formation energy is relative to hcp Mg, fcc Ag and fcc Al.", "Our list of phases has no other structure of this formula, so none was compared."], "values": {"formation_energy_eV_per_atom": -0.071, "energy_above_hull_meV_per_atom": 27, "cohesive_energy_eV_per_atom": 3.04, "band_gap_eV": 0.0, "states_at_fermi_level_per_eV_per_atom": 0.22, "unenhanced_sommerfeld_coefficient_mJ_per_K2_per_mol_of_atoms": 0.52, "density_g_per_cm3": 7.49, "volume_Å3_per_atom": 16.68, "magnetic_order": "none", "dimensions_of_bonding": 3, "is_polar": false, "nearest_neighbours_Å": {"Ag–Al": 2.68, "Mg–Ag": 2.85, "Ag–Ag": 2.86}, "neighbours": {"Mg": "10 Ag at 2.85 to 2.95 Å and 2 Mg at 3.11 Å [cuboctahedron]", "Ag1": "4 Al (2 at 2.74, 1 at 2.77 and 1 at 2.83 Å), 5 Ag (1 at 2.89, 2 at 2.98 and 2 at 2.99 Å) and 3 Mg (2 at 2.92 and 1 at 2.94 Å) [cuboctahedron]", "Ag2": "5 Al at 2.70 to 2.78 Å, 6 Ag (2 at 2.88, 2 at 3.00 and 2 at 3.11 Å) and 1 Mg at 2.92 Å", "Ag3": "7 Al (2 at 2.76, 3 at 2.77 and 2 at 2.90 Å) and 5 Ag (1 at 2.89, 2 at 2.92 and 2 at 3.00 Å) [cuboctahedron]", "Ag4": "4 Al (2 at 2.71, 1 at 2.73 and 1 at 2.81 Å), 5 Ag (1 at 2.86, 2 at 2.99 and 2 at 3.11 Å) and 3 Mg (2 at 2.89 and 1 at 2.95 Å)", "Ag5": "8 Ag at 2.86 to 2.94 Å, 2 Al at 2.92 Å and 2 Mg at 2.92 Å [cuboctahedron]", "Ag6": "4 Al (1 at 2.68, 1 at 2.72 and 2 at 2.82 Å), 1 Mg at 2.85 Å and 7 Ag (1 at 2.86, 4 at 2.94 and 2 at 2.98 Å) [cuboctahedron]", "Al1": "10 Ag at 2.72 to 2.92 Å and 2 Al at 3.00 Å [cuboctahedron]", "Al2 and Al3": "8 Ag at 2.68 to 2.81 Å and 4 Al at 3.00 to 3.08 Å [distorted cuboctahedron]"}, "shortest_distances_of_other_pairs_Å": {"Mg–Al": 3.63}, "lowest_mixture_of_other_formulas": [{"formula": "Ag3Al", "space_group": "R3", "share_of_atoms": 0.4, "formation_energy_eV_per_atom": -0.064, "structure_is_from": "the Materials Project"}, {"formula": "MgAg2Al", "space_group": "Fm-3m", "share_of_atoms": 0.4, "formation_energy_eV_per_atom": -0.158, "structure_is_from": "the Materials Project"}, {"formula": "AgAl", "space_group": "Pmmn", "share_of_atoms": 0.2, "formation_energy_eV_per_atom": -0.043, "structure_is_from": "Alexandria"}], "energy_above_that_mixture_meV_per_atom": 27}, "structure": {"cell": {"a": 8.533, "b": 4.263, "c": 9.221, "beta": 96.05}, "sites": [["Mg", "2e", 0.06, 0.25, 0.3959], ["Ag", "2e", 0.1565, 0.25, 0.7115], ["Ag", "2e", 0.3769, 0.25, 0.3048], ["Ag", "2e", 0.5331, 0.25, 0.8997], ["Ag", "2e", 0.7372, 0.25, 0.4836], ["Ag", "2e", 0.8374, 0.25, 0.7897], ["Ag", "2e", 0.948, 0.25, 0.0935], ["Al", "2e", 0.2462, 0.25, 0.0156], ["Al", "2e", 0.4465, 0.25, 0.6022], ["Al", "2e", 0.6612, 0.25, 0.1879]], "relaxed_in": "r²SCAN", "before_relaxation": {"source": "a calculated one from the Alexandria database", "space_group": "P2_1/m", "cell": {"a": 8.404, "b": 4.365, "c": 9.47, "beta": 98.83}, "sites": [["Mg", "2e", 0.062, 0.25, 0.3961], ["Ag", "2e", 0.1568, 0.25, 0.7099], ["Ag", "2e", 0.3819, 0.25, 0.3051], ["Ag", "2e", 0.5299, 0.25, 0.8995], ["Ag", "2e", 0.7377, 0.25, 0.4826], ["Ag", "2e", 0.8344, 0.25, 0.7887], ["Ag", "2e", 0.9468, 0.25, 0.0927], ["Al", "2e", 0.2465, 0.25, 0.0164], ["Al", "2e", 0.4463, 0.25, 0.6004], ["Al", "2e", 0.6628, 0.25, 0.1883]]}}, "notes_on_the_results": {"notes": ["The relaxed crystal is itself among the listed phases, one from Alexandria.", "No lower state came from starting with parallel spins."]}, "run_times": {"relaxation_and_ground_state": ["The learned potential PET-MAD, first guess at the structure, which DFT may not use (20 atoms): 14 s on 4 vCPUs (Intel Xeon).", "r²SCAN single point, 2 runs (20 atoms, spin-polarised): 27 s (96 k-points, light settings) and 28 s (36 k-points) on 4 vCPUs.", "r²SCAN single point, 3 runs (20 atoms): from 10 s (96 k-points, light settings) to 16 s (252 k-points) on 16 vCPUs (AMD EPYC), summing to 38 s.", "r²SCAN relaxation (20 atoms, 120 k-points, 10 steps): 2.0 min on 4 vCPUs (Intel Xeon 6975P-C).", "r²SCAN relaxation (20 atoms, 252 k-points, 9 steps): 50 s on 16 vCPUs (AMD EPYC).", "r²SCAN single point with band energies (20 atoms, 140 k-points, bands at 210 k-points): 3 s on one H100 GPU.", "Together these used 36 vCPU-minutes and 3 s of an H100."]}}